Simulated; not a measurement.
{"formula": "Ba3CaRu2O9", "space_group": "P6_3/mmc", "property": "effective masses", "method": {"name": "r²SCAN without spin–orbit coupling or phonons, as the bare bands' conductivity masses, averaged over each edge's carriers at 300 K", "program": "The DFT code and BoltzTraP2 26.3.1", "known_error": "We have no test on magnets or on bands as narrow as its electrons' and holes', whose masses depend strongly on the functional, and whose real carriers often hop as small polarons."}, "notes": ["A carrier's mass is the harmonic mean over directions.", "The distance to the next band is the least at one k-point, among the states within 0.1 eV of the edge.", "The moments are held in their order, which a real crystal may have lost at 300 K. Another order, even of nearly the same energy, can halve or double a heavy mass.", "Values are capped at 50 mₑ. A heavier mass is only rough, and the interpolation's noise can make it far too light.", "The remaining notes are on the crystal's structure and ground state.", "r²SCAN can choose the wrong magnetic order, or give one to a crystal that really has none."], "caution": "Some of these results are doubtful; see the notes after them.", "structure": {"cell": {"a": 5.906, "c": 14.592}, "sites": [["Ba", "2b", 0, 0, 0.25], ["Ba", "4f", "1/3", "2/3", 0.0954], ["Ca", "2a", 0, 0, 0], ["Ru", "4f", "1/3", "2/3", 0.6585], ["O", "6h", 0.5155, 0.031, 0.25], ["O", "12k", 0.1779, 0.3558, 0.5896]], "relaxed_in": "r²SCAN", "starting_structure": "a measured one from the Crystallography Open Database"}, "values": {"electron_mass_mₑ": 3.6, "electron_masses_by_direction_mₑ": {"in the ab plane": 2.4, "along c": "over 50"}, "electron_density_of_states_mass_mₑ": 13, "effective_density_of_conduction_states_at_300_K_per_cm3": 1.1e+21, "conduction_bottom_at": "L", "distance_to_the_next_conduction_band_of_its_spin_eV": 0.0, "hole_mass_mₑ": 4.3, "hole_masses_by_direction_mₑ": {"in the ab plane": 5.1, "along c": 3.2}, "hole_density_of_states_mass_mₑ": 7.0, "effective_density_of_valence_states_at_300_K_per_cm3": 4.7e+20, "valence_top_at": "M", "distance_to_the_next_valence_band_of_its_spin_eV": 0.0}, "ground_state": {"method": "r²SCAN", "program": "dft", "energy_above_hull_meV_per_atom": 0, "magnetic_order": "antiferromagnetic"}, "notes_on_the_results": {"notes": ["The conduction band comes within 0.02 eV of its bottom at M too.", "Electrons, whose edge lies at L: 2.39 mₑ in the ab plane and 220 along c, with a harmonic mean of 3.57. Their band comes within 0.02 eV of that edge at M, where the gap counts as direct. Their density-of-states mass, with all bands and valleys, is 12.7 mₑ. Two bands of one spin meet at the edge.", "The gap of these bands, 1.43 eV, is well under HSE06's, 2.74, so their edges may be other states than the real ones, or have other shapes.", "The remaining notes are on the crystal's structure and ground state.", "Without a U, the gap in r²SCAN of a compound with moments on an open d shell can be several times too narrow.", "The ground state leaves out spin–orbit coupling, which is strong on Ru, and can change or remove the moments, and with them the order and any gap."]}, "run_times": {"this_property": ["r²SCAN single point with band energies, 6 runs (30 atoms, 147 k-points, spin-polarised): from 26 s (bands at 1 k-point) to 3.7 min (bands at 320 k-points) on 16 vCPUs (AMD EPYC), summing to 11 min.", "BoltzTraP2, band interpolation and Boltzmann transport (30 atoms, 24 bands, 183 irreducible k-points): 6 s on 4 vCPUs (AMD EPYC).", "Together these used 2.9 vCPU-hours."]}}